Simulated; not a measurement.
{"guest": "B", "face": "ZrSi₂(021)", "about": "B in place of Zr, from the face inwards. That bears on whether it gathers at the face of a growing film of ZrSi2, or is buried in it. The face was cut from the crystal with a = 3.70, b = 14.79, c = 3.67 Å, with Si outermost.", "method": "Plane-wave PAW DFT in VASP 6.6.1, with its usual datasets at 450 eV. rev-vdW-DF2 made the structures, from the proposals of the learned potential PET-MAD. RPBE, BEEF-vdW and r²SCAN+rVV10 are single points on those, with all lengths scaled to each one's own lattice. The face is an ideal one, in a small cell with no other defect, and energies are electronic unless they say otherwise. The slab is Zr16Si32, 12.2 Å thick with its lowest 16 atoms held, in a cell of 0.61 nm² by 25.7 Å. Its k-mesh is 3×3 for structures and 4×5 shifted for energies, which are extrapolated from a Gaussian smearing of 0.2 eV, and have a dipole correction. The slab's runs have no spin, and each state was tested for a magnet from one start in rev-vdW-DF2. Against rev-vdW-DF2's, lengths are +0.7% in RPBE, +0.0% in BEEF-vdW, -0.2% in r²SCAN+rVV10. The guest is counted from BH3 less 3/2 H2, in the gas, and the atom that it replaces from solid Zr, which needn't be in equilibrium with this compound.", "search": "One Zr atom was replaced in each of 3 of its planes. At each site, PET-MAD relaxed 32 starts up to 1.5 Å off the site, and DFT the lowest one or two that stayed within 2.4 Å of it and left the other atoms on theirs. Any structure in which whole planes of the film had slid was set aside, even if lower, since these values are for the unfaulted film. The guest may be lower between the atoms, on top of the face, or where a neighbour has filled the site, none of which is sought here, and nor is any barrier.", "known_errors": ["Our check against measurements, mostly quoted ones, had only lone atoms in pure metals, with no halogen and only two on a lattice site. It added the interstitials' zero-point energies. For the deepest H's energy against the enthalpy of solution in the bulk, in 14 cases (H), rev-vdW-DF2 was off by a mean 0.11 eV (24% of their mean size), and by 21% in the changes between them, which met our mark. The first figure is 42% in RPBE, 52% in BEEF-vdW and 23% in r²SCAN+rVV10. For the face's state against the deepest, beside the enthalpy of segregation, in 15 cases (C, S, Si and H), rev-vdW-DF2 was off by a mean 0.29 eV (23% of their mean size), and by 56% in the changes between them, which missed our mark. The first figure is 25% in RPBE, 25% in BEEF-vdW and 30% in r²SCAN+rVV10. Those on a lattice site were off by 0.70 eV (50%) and 0.75 eV (79%), against measurements that we had marked beforehand as weak.", "In random samples, the differences between a case's states and tops moved by a mean 0.01 eV (1% of their mean size) and at most 0.10 eV, in 174 cases, with two more k-points each way in rev-vdW-DF2. Lone atoms' formation energies then moved by a mean 0.01 eV (1% of their mean size) and at most 0.14 eV, in 171 cases. The Bader charges' grid wasn't tested.", "Our DFT code, a second code with its own datasets, differed on the energies between states and tops by a mean 0.02 eV (1% of their mean size) and at most 0.14 eV, in 122 cases, and in r²SCAN+rVV10 by a mean 0.02 eV (1% of their mean size) and at most 0.15 eV, in 122 cases. It didn't repeat the formation energies.", "On lattice sites, a larger slab moved those differences in rev-vdW-DF2 by a mean 0.11 eV (13% of their mean size) and at most 0.53 eV, in 18 cases, and the formation energies by a mean 0.09 eV (5% of their mean size) and at most 0.59 eV, in 20 cases.", "Between the atoms, a larger slab moved those differences in rev-vdW-DF2 by a mean 0.08 eV (4% of their mean size) and at most 0.37 eV, in 9 cases, and the formation energies by a mean 0.05 eV (4% of their mean size) and at most 0.20 eV, in 9 cases.", "With three times the starts, on the same potential, 1 of 119 states and 1 of 15 tops were new or over 0.05 eV lower."], "sites": [{"site_under_the_outermost_atoms_Å": 1.1, "the_guest_lies": "beside or over the vacancy, rather than in it", "formation_energy_eV": {"rev-vdW-DF2": 3.43, "RPBE": 3.58, "BEEF-vdW": 3.59, "r²SCAN+rVV10": 3.87, "range": "0.44 eV, 12% of their mean size", "signs": "agree"}, "energy_over_that_at_4.6_Å_eV": {"rev-vdW-DF2": -1.02, "RPBE": -0.95, "BEEF-vdW": -1.04, "r²SCAN+rVV10": -0.97, "range": "0.09 eV, 9% of their mean size", "signs": "agree"}, "in_rev-vdW-DF2": {"move_off_the_site_Å": 2.05, "height_over_the_clean_face's_outermost_atoms_Å": 0.11, "nearest_neighbours_Å": {"Si": [1.9, 1.9], "Zr": [2.45]}, "bader_charge_e": -1.38, "largest_move_of_a_film_atom_Å": 0.29, "it_and_its_neighbours_Å": "B 0.00 0.00 0.11; Si 0.63 -1.79 0.08; Si -0.20 1.89 0.08; Zr 1.90 0.43 -1.37"}}, {"site_under_the_outermost_atoms_Å": 4.3, "the_guest_lies": "beside or over the vacancy, rather than in it", "formation_energy_eV": {"rev-vdW-DF2": 4.02, "RPBE": 4.16, "BEEF-vdW": 4.24, "r²SCAN+rVV10": 4.44, "range": "0.42 eV, 10% of their mean size", "signs": "agree"}, "energy_over_that_at_4.6_Å_eV": {"rev-vdW-DF2": -0.44, "RPBE": -0.37, "BEEF-vdW": -0.39, "r²SCAN+rVV10": -0.4, "range": "0.07 eV, 18% of their mean size", "signs": "agree"}, "in_rev-vdW-DF2": {"move_off_the_site_Å": 1.47, "height_over_the_clean_face's_outermost_atoms_Å": -3.39, "nearest_neighbours_Å": {"Si": [1.98, 2.05, 2.09, 2.31], "Zr": [2.42]}, "bader_charge_e": -1.41, "largest_move_of_a_film_atom_Å": 0.58, "it_and_its_neighbours_Å": "B 0.00 0.00 -3.39; Si -1.85 -0.68 -3.55; Si 0.61 1.71 -2.45; Si 1.20 -1.58 -2.75; Si -1.00 1.16 -5.12; Zr -0.59 -0.32 -1.07"}}, {"site_under_the_outermost_atoms_Å": 4.6, "the_guest_lies": "beside or over the vacancy, rather than in it", "formation_energy_eV": {"rev-vdW-DF2": 4.46, "RPBE": 4.53, "BEEF-vdW": 4.63, "r²SCAN+rVV10": 4.84, "range": "0.38 eV, 8% of their mean size", "signs": "agree"}, "in_rev-vdW-DF2": {"move_off_the_site_Å": 1.16, "height_over_the_clean_face's_outermost_atoms_Å": -4.07, "nearest_neighbours_Å": {"Si": [1.98, 2.1, 2.13, 2.17, 2.21]}, "bader_charge_e": -1.52, "largest_move_of_a_film_atom_Å": 1.28, "it_and_its_neighbours_Å": "B 0.00 0.00 -4.07; Si -1.52 -1.21 -3.71; Si 1.66 0.38 -5.31; Si 0.46 2.04 -3.65; Si 1.36 -1.64 -3.64; Si 0.16 0.07 -1.87"}}], "doubts": ["Some of these results are doubtful; see the notes after them."], "notes_on_the_results": {"doubts": ["The state at 1.1 Å isn't the lowest that was found. A structure with one of the film's atoms moved by over 1.5 Å lies 1.50 eV lower, in rev-vdW-DF2 on the structures' mesh, and such structures weren't sought for themselves.", "The state at 4.3 Å isn't the lowest that was found. A structure with one of the film's atoms moved by over 1.5 Å lies 0.12 eV lower, in rev-vdW-DF2 on the structures' mesh, and such structures weren't sought for themselves.", "The state at 4.6 Å has one of the film's atoms 1.3 Å off its site, so its energy includes that rearrangement.", "The state at 4.6 Å isn't the lowest that was found. A structure with the guest over 2.4 Å from the site lies 0.49 eV lower, in rev-vdW-DF2 on the structures' mesh, and such structures weren't sought for themselves."]}, "run_times": ["rev-vdW-DF2 single points on a crystal at several volumes in VASP, 2 runs (2 to 6 atoms): 289 to 877 s each on 16 vCPUs (AMD EPYC, Intel Xeon).", "RPBE single points on a crystal at several volumes in VASP, 2 runs (2 to 6 atoms): 52 to 248 s each on 16 vCPUs (Intel Xeon).", "BEEF-vdW single points on a crystal at several volumes in VASP, 2 runs (2 to 6 atoms): 356 to 932 s each on 16 vCPUs (Intel Xeon).", "r²SCAN+rVV10 single points on a crystal at several volumes in VASP, 2 runs (2 to 6 atoms): 272 to 2,069 s each on 16 vCPUs (AMD EPYC).", "a search with the learned potential PET-MAD, 4 runs (48 atoms): 36 to 102 s each on 16 vCPUs (AMD EPYC, Intel Xeon).", "rev-vdW-DF2 relaxation of a slab in VASP, with the learned potential PET-MAD choosing the steps, 11 runs (48 atoms): 374 to 1,928 s each on 16 vCPUs (AMD EPYC, Intel Xeon).", "rev-vdW-DF2 single point on a slab in VASP, with Bader's charges by critic2, 4 runs (48 atoms): 391 to 511 s each on 16 vCPUs (AMD EPYC, Intel Xeon).", "RPBE, BEEF-vdW and r²SCAN+rVV10 single points on a slab in VASP, 4 runs (48 atoms): 1,363 to 2,198 s each on 16 vCPUs (AMD EPYC, Intel Xeon).", "rev-vdW-DF2 test for spin in VASP, 4 runs (48 atoms): 939 to 1,100 s each on 16 vCPUs (AMD EPYC).", "rev-vdW-DF2 relaxation of a molecule, and its single points in four functionals, in VASP, 2 runs (2 to 4 atoms): 132 to 462 s each on 16 vCPUs (AMD EPYC)."]}